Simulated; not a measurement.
{"formula": "MgV2O6", "space_group": "Pbcn", "property": "Seebeck coefficient against doping and temperature", "of": {"carriers": "holes"}, "method": {"name": "Boltzmann equation at a constant relaxation time, on r²SCAN's bands with spin–orbit coupling", "program": "The DFT code and BoltzTraP2 26.3.1", "known_error": "In our only tests with gaps over 1 eV in r²SCAN, on three oxides and TiCoSb, whose gaps reach 2.2 eV, it fell short of all 14 measured coefficients, typically by a third. Our checks add no k-points between the lines that a note describes, so a value can occasionally be off by several times what they show, above all where many bands cross near an edge, as in a supercell."}, "notes": ["Each mass is that of one parabolic band with as many holes and the same conductivity or Seebeck coefficient.", "The values without an axis are for grains of all orientations side by side.", "While one sign of carrier conducts, the coefficient depends on how the relaxation time changes with energy, and not on its length. The second set of values has scattering in proportion to the density of states, which in doped crystals missed measurements by more, nearly always falling short, and sometimes had the wrong sign.", "Doping only moves the Fermi level in the static crystal's bands, which is crude at 10²¹ per cm³. Phonon drag and polarons are left out, and whether the crystal can be so doped or so heated isn't calculated.", "The remaining notes are on the crystal's structure and ground state.", "A real form can lie above another if it is made at high pressure or temperature. DFT can also misrank two forms, as r²SCAN puts rutile above anatase, and hcp Co above bcc.", "In our tests on thirteen oxides of pentavalent V, the gap in r²SCAN was from 13% narrower than the measured one to 30% wider, and more often wider."], "caution": "Some of these results are doubtful; see the notes after them.", "structure": {"cell": {"a": 13.548, "b": 5.57, "c": 4.8}, "sites": [["Mg", "4c", 0, 0.1825, 0.25], ["V", "8d", 0.1624, 0.3154, 0.7452], ["O", "8d", 0.0837, 0.1219, 0.6022], ["O", "8d", 0.0986, 0.401, 0.0476], ["O", "8d", 0.2464, 0.3617, 0.4021]], "relaxed_in": "r²SCAN", "starting_structure": "a calculated one from the Materials Project"}, "values": {"net_doping_per_cm3": [1e+18, 1e+19, 1e+20, 1e+21], "seebeck_coefficient_microvolt_per_K": {"300 K": [669, 471, 278, 118], "600 K": [766, 567, 370, 182], "900 K": [812, 614, 416, 222]}, "seebeck_coefficient_with_scattering_by_density_of_states_microvolt_per_K": {"300 K": [605, 407, 212, 55], "600 K": [698, 500, 303, 120], "900 K": [754, 556, 358, 166]}, "seebeck_coefficient_by_axis_microvolt_per_K": {"a": {"300 K": [644, 446, 252, null], "600 K": [null, null, null, null], "900 K": [null, null, null, null]}, "b": {"300 K": [706, 508, 311, 130], "600 K": [774, 575, 377, 181], "900 K": [815, 616, 418, 222]}, "c": {"300 K": [680, 482, 289, 128], "600 K": [776, 578, 381, 191], "900 K": [820, 621, 423, 228]}}, "conductivity_over_relaxation_time_1e18_per_ohm_m_s": {"300 K": [0.0086, 0.085, 0.84, 7.1], "600 K": [0.0063, 0.063, 0.62, 5.6], "900 K": [0.0047, 0.047, 0.47, 4.3]}, "conductivity_over_relaxation_time_by_axis_1e18_per_ohm_m_s": {"a": {"300 K": [0.01, 0.1, 0.96, null], "600 K": [null, null, null, null], "900 K": [null, null, null, null]}, "b": {"300 K": [0.0038, 0.038, 0.39, 4.1], "600 K": [0.0034, 0.034, 0.33, 3.1], "900 K": [0.0026, 0.026, 0.25, 2.4]}, "c": {"300 K": [0.012, 0.12, 1.2, 11], "600 K": [0.0094, 0.094, 0.93, 8.6], "900 K": [0.0074, 0.074, 0.73, 6.9]}}, "fermi_level_below_the_valence_band_top_eV": {"300 K": [-0.14, -0.08, -0.01, 0.07], "600 K": [-0.34, -0.22, -0.1, 0.03], "900 K": [-0.57, -0.39, -0.21, -0.02]}, "conductivity_mass_in_electron_masses": {"300 K": [3.3, 3.3, 3.4, 4.0], "600 K": [4.5, 4.5, 4.5, 5.1], "900 K": [6.0, 6.0, 6.0, 6.6]}, "seebeck_mass_in_electron_masses": {"300 K": [3.9, 3.9, 4.0, 4.4], "600 K": [4.1, 4.1, 4.1, 4.1], "900 K": [3.9, 3.9, 3.9, 3.8]}, "highest_power_factor_over_relaxation_time_1e10_W_per_m_K2_s": {"300 K": 10, "600 K": 18, "900 K": 21}, "doping_at_that_power_factor_per_cm3": {"300 K": 8e+20, "600 K": 1e+21, "900 K": 1e+21}, "seebeck_coefficient_at_that_power_factor_microvolt_per_K": {"300 K": 132, "600 K": 182, "900 K": 222}, "gap_of_these_bands_eV": 2.48}, "ground_state": {"method": "r²SCAN", "program": "dft", "energy_above_hull_meV_per_atom": 21, "magnetic_order": "none"}, "notes_on_the_results": {"notes": ["The bands have a gap of 2.48 eV, against a gap of 2.48 eV without spin–orbit coupling.", "The sums count the calculated bands' states within 1.2 eV of the band edges, with BoltzTraP2's limit on the Fermi function's argument (fd._FD_XMAX) set to 60. For the second set, our script finds the mean squared velocity at each energy in bins of 0.005 meV, on up to eight randomly shifted k-meshes.", "BoltzTraP2 interpolated the bands from 288 k-points that symmetry leaves distinct, and misses further points near the edges by about 1 meV. The crystal's lattice planes lie up to 13.5 Å apart, so each k-point near a band edge was put on a line of 16 across the zone, at right angles to those planes. As a check, the sums were repeated with lines of half as many, and with a Fourier series that is smoother from one line to the next, each time with other random shifts. That changes the given tables of Seebeck coefficients and conductivities by 5% or less, with a coefficient's size taken as at least 86 μV/K and at most 500. Any that it changes by over 5%, or doesn't give, is null, as is an axis's coefficient wherever its conductivity is. So is any mass or power factor that rests on one, or itself changes by over 10%, or whose best doping isn't settled.", "The highest power factor is sought among the dopings of 10¹⁷ to 10²¹ per cm³ that give the coefficient the carriers' own sign, and leave the Fermi level within 0.5 eV of the gap. At 600 and 900 K it is still rising at one of those limits.", "The remaining notes are on the crystal's structure and ground state.", "The crystal lies 21 meV per atom above another structure of this formula, one built by analogy with a form of NiV₂O₆, in space group C2/c.", "Another structure of this formula, a measured one (COD 1522587) in space group C2/m, lies 8 meV per atom below the crystal."]}, "run_times": {"this_property": ["r²SCAN+SOC single point with band energies, 5 runs (36 atoms, 24 k-points): from 25 s (bands at 4 k-points) to 4.0 min (bands at 121 k-points) on 16 vCPUs, summing to 9.2 min.", "BoltzTraP2, band interpolation and Boltzmann transport, 3 runs (36 atoms, 39 bands): from 23 s (159 irreducible k-points) to 36 s (288 irreducible k-points) on 4 vCPUs (AMD EPYC), summing to 91 s.", "Together these used 2.5 vCPU-hours."]}}